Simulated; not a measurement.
{"formula": "ZnIBr2", "space_group": "P1", "property": "Bader charges", "method": {"name": "r²SCAN+rVV10, with Bader's analysis of the density", "program": "our DFT code", "known_error": "In our tests on over 100 crystals, our DFT code's and VASP's mean charges of an element differed by 0.01 e in the median, and by about 0.3 e at most, in perchlorates, where our DFT code's match a calculation with all the electrons."}, "notes": ["Sites are numbered by element in the order of the structure's list, and are given only where an element's atoms differ by 0.05 e or more.", "A Bader charge is not an oxidation state: in a salt it's usually smaller, and in an alloy it also counts how the atoms share the space.", "Our own script averages the atoms' charges, and gives any maximum of the density on a bond between two like atoms of a non-metal or metalloid to those atoms.", "The values leave out spin–orbit coupling.", "The remaining notes are on the crystal's structure and ground state.", "The gap of a halide in r²SCAN+rVV10 is typically 25 to 35% too narrow, by our tests.", "With spin–orbit coupling a gap in r²SCAN+rVV10 is usually too narrow, so it needn't be nearer the real one than the gap without."], "values": {"mean_charges_e": {"Zn": 0.99, "I": -0.01, "Br": -0.49}, "charges_of_unlike_sites_e": {"Zn1": 1.02, "Zn2": 0.97, "I1": -0.13, "I2": 0.12, "Br1": -0.52, "Br2": -0.42, "Br3": -0.51, "Br4": -0.52}, "mean_basin_volumes_Å3": {"Zn": 13.8, "I": 44.4, "Br": 36.4}}, "structure": {"cell": {"a": 5.946, "b": 6.401, "c": 8.606, "alpha": 92.93, "beta": 69.58, "gamma": 62.53}, "sites": [["Zn", "1a", 0, 0, 0], ["Zn", "1a", 0.1963, 0.4317, 0.1709], ["I", "1a", 0.205, 0.6265, 0.4422], ["I", "1a", 0.3197, 0.2284, 0.5952], ["Br", "1a", 0.0454, 0.1455, 0.2479], ["Br", "1a", 0.4361, 0.8344, 0.7556], ["Br", "1a", 0.6357, 0.2888, 0.9289], ["Br", "1a", 0.8464, 0.7179, 0.0887]], "relaxed_in": "r²SCAN+rVV10", "starting_structure": "a calculated one from the Alexandria database"}, "ground_state": {"method": "r²SCAN+rVV10", "program": "our DFT code", "energy_above_hull_meV_per_atom": 34, "magnetic_order": "none"}, "run_times": {"this_property": ["Our DFT code, r²SCAN+rVV10 single point with Bader charges (8 atoms, 168 k-points): 18 s on 16 vCPUs (Intel Xeon)."]}}